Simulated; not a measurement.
{"reaction": "Co(guan)2 → Co(guan) + guan", "what": "Loss of guan from bis(N,N'-diisopropyl-2-dimethylamidoguanidinato)cobalt as a radical, in the gas", "ligands": {"guan": "N,N'-diisopropyl-2-dimethylamidoguanidinato"}, "about": "Each species is calculated as one uncharged molecule in vacuum, in its lowest form found, whatever its form in a real solid, liquid or vapour. Molecules are chosen to fill series, and some have never been made.", "series": ["Loss of guan from M(guan)2 as a radical, in the gas", "Loss of X from CoX2 as a radical, in the gas"], "method": {"program": "The DFT code, in Gaussian basis sets, with all electrons and scalar relativity (X2C).", "structures": "Shapes, conformers and spins were searched with the learned potential OrbMol-v2. The lowest few of each spin were then relaxed in PBE0-D3(BJ), which also gave the harmonic vibrations. That used x2c-TZVPPall on C and H, and the energies' basis on other atoms.", "energies": "Single points on those structures, each with a search for lower electronic states, in x2c-TZVPPall (quadruple zeta from K on) with added diffuse functions, and with no counterpoise correction. Open shells are unrestricted, and so is a singlet where that lowers it. Each species has the spin that is lowest in ωB97M-V, which is the main method. ωB97M(2) is a double hybrid. Its second-order term can fail badly for a partly filled d shell, above all in the first row.", "thermal_terms": "An ideal gas at 1 bar, of rigid rotors with PBE0-D3(BJ)'s unscaled harmonic vibrations. The entropy of modes under about 100 cm⁻¹ is damped by Grimme's formula. Only one conformer counts, so entropies and free energies of floppy molecules are rough. All the methods share these terms, and the spin–orbit shift.", "charges_and_bond_orders": "Intrinsic charges and spin populations come from the DFT code's own form of intrinsic atomic orbitals, and bond orders are Wiberg–Mayer indices in similar orbitals.", "spin_orbit_coupling": "Only degenerate radicals' first-order lowering is counted, from their PBE0 orbitals, or for a free atom from the DFT code's built-in PBE atom."}, "check_against_measurements": "This reaction counts as unchecked, as the check had too few cases like it. On 30 measured transition metals' bond enthalpies (nearly all to F, Cl or methyl, and none of them to Zr or Hf), ωB97M-V is off by a mean of 18 kJ/mol (4.8%), and passes the marks that were set beforehand.", "check_of_the_search": "Of 139 random reactions that were searched again, with 2.5 times the effort and other random starts, 0 of 263 species and 2 of 32 saddles came out over 4 kJ/mol lower. The largest fall in a barrier was 41 kJ/mol (13%). The reaction enthalpies moved by a mean of 0.1 kJ/mol (0.04%). That leaves out 1 whose repeat hadn't ended.", "doubts": ["Some of these results are doubtful; see the notes after them."], "products_less_reactants": {"enthalpy_at_298_K_kJ_per_mol": {"ωB97M-V": 413.1, "PBE0-D3(BJ)": 407.3, "r²SCAN-D4": 394.7, "ωB97M(2)": 401.7}, "agreement": "The 4 values agree on its sign. They span 18 kJ/mol, or 4% of ωB97M-V's.", "its_parts_kJ_per_mol": {"ωB97M-V electronic energy": 423.7, "spin–orbit shift": 0.0, "PBE0-D3(BJ) zero-point energy": -9.7, "heating to 298 K": -0.8}, "PBE0-D3(BJ)_entropy_at_298_K_J_per_mol_K": 222, "ωB97M-V_Gibbs_energy_at_1_bar_kJ_per_mol": {"298 K": 347, "500 K": 299, "700 K": 252}, "D3(BJ)_dispersion's_part_of_PBE0's_value_kJ_per_mol": 35.0}, "the_broken_bond_in_PBE0-D3(BJ)": {"ligand": "guan", "binds": "by 2 of its 2 possible donor atoms", "distances_Å": {"Co–N": [2.016, 2.016]}, "sum_of_those_bonds'_orders": 0.69, "ligand's_intrinsic_charge_e": -0.6, "ligand's_Bader_charge_e": -0.6, "electronic_energy_to_part_the_unrelaxed_fragments_kJ_per_mol": 492, "their_relaxation_afterwards_kJ_per_mol": {"the rest": -3, "the ligand": -71}}, "ceilings_on_the_rate": {"method": "A rough ceiling, as no path was searched: the equilibrium constant, times the rate at which the two products would rejoin if every collision of hard spheres 5 Å across did so, and at most kT/h. A barrier to rejoining, a change of spin or the need to line up makes the real rate lower, perhaps by powers of ten. It's the forward rate alone, in the high-pressure limit, so a small molecule at a reactor's pressure can be far slower, and a surface far faster. The rates aren't checked against measurements, and an error of 10 kJ/mol changes one 8-fold at 300 °C. The methods share their entropies, whose error can be tenfold too, and isn't in the spread.", "200 °C": {"log10_of_the_rate_per_s": {"ωB97M-V": -24.2, "PBE0-D3(BJ)": -23.5, "r²SCAN-D4": -22.1, "ωB97M(2)": -22.9}, "spread_across_methods_in_powers_of_ten": 2.0, "in_ωB97M-V": {"set_by": "the products' parting", "ΔH_kJ_per_mol": 411, "log10_of_the_prefactor_of_exp(−ΔH/RT)_per_s": 21.3}}, "300 °C": {"log10_of_the_rate_per_s": {"ωB97M-V": -16.1, "PBE0-D3(BJ)": -15.6, "r²SCAN-D4": -14.5, "ωB97M(2)": -15.1}, "spread_across_methods_in_powers_of_ten": 1.7, "in_ωB97M-V": {"set_by": "the products' parting", "ΔH_kJ_per_mol": 410, "log10_of_the_prefactor_of_exp(−ΔH/RT)_per_s": 21.2}}, "400 °C": {"log10_of_the_rate_per_s": {"ωB97M-V": -10.5, "PBE0-D3(BJ)": -10.0, "r²SCAN-D4": -9.1, "ωB97M(2)": -9.6}, "spread_across_methods_in_powers_of_ten": 1.4, "in_ωB97M-V": {"set_by": "the products' parting", "ΔH_kJ_per_mol": 409, "log10_of_the_prefactor_of_exp(−ΔH/RT)_per_s": 21.2}}}, "species": [{"species": "Co(guan)2", "name": "bis(N,N'-diisopropyl-2-dimethylamidoguanidinato)cobalt", "formula": "C18H40CoN6", "spin": "quartet", "⟨S²⟩_in_ωB97M-V": 3.759, "spins_tried": ["doublet", "quartet"], "electronic_energies_of_other_low_spins_over_this_one_kJ_per_mol": {"doublet": {"ωB97M-V": 33.2, "PBE0-D3(BJ)": 36.7, "r²SCAN-D4": 13.2, "ωB97M(2)": -4.0}}, "starts_relaxed": {"by the learned potential": 142, "by DFT, until clearly higher": 4}, "in_PBE0-D3(BJ)": {"bonds_to_the_centre": [{"ligand": "guan", "count": 2, "binds": "by 2 of its 2 possible donor atoms", "distances_Å": {"Co–N": [2.016, 2.016]}, "sum_of_those_bonds'_orders": 0.69, "ligand's_intrinsic_charge_e": -0.6}], "angles_degrees": {"N–Co–N": [66, 129, 139, 140]}, "centre's_charge_e": {"intrinsic": 1.19, "Bader": 1.2}, "centre's_intrinsic_spin_population": 2.66, "dipole_moment_D": 0.12, "highest_filled_level_eV": -5.42, "orbital_gap_eV": 5.17, "zero_point_energy_kJ_per_mol": 1520.8, "entropy_at_298_K_J_per_mol_K": 838, "strongest_harmonic_infrared_bands_[cm⁻¹,km/mol]": [[1224, 262], [1528, 1055], [1582, 826], [3008, 212], [3119, 234]], "atoms_Å": "Co 0.000 0.000 0.000; C -0.637 2.611 -2.698; C 0.664 2.486 -1.913; C 0.675 3.428 -0.722; N 0.862 1.139 -1.423; C 1.017 0.074 -2.210; N 1.571 0.131 -3.464; C 2.682 0.995 -3.759; C 1.174 -0.772 -4.509; N 0.562 -1.038 -1.634; C 1.060 -2.372 -1.897; C 2.573 -2.466 -1.738; C 0.359 -3.325 -0.946; H -0.776 3.627 -3.074; H -0.645 1.928 -3.550; H -1.486 2.362 -2.058; H 1.481 2.793 -2.577; H 0.527 4.463 -1.036; H 1.621 3.355 -0.184; H -0.124 3.161 -0.025; H 3.485 0.413 -4.224; H 3.069 1.423 -2.836; H 2.414 1.808 -4.444; H 1.106 -0.221 -5.452; H 0.192 -1.183 -4.288; H 1.881 -1.599 -4.654; H 0.809 -2.694 -2.916; H 3.090 -1.795 -2.427; H 2.860 -2.188 -0.721; H 2.923 -3.484 -1.927; H 0.601 -3.069 0.089; H 0.667 -4.357 -1.126; H -0.723 -3.255 -1.061; C -3.527 0.059 -0.524; C -3.055 0.434 0.869; C -3.094 1.945 1.073; N -1.719 -0.092 1.049; C -1.045 -0.039 2.198; N -1.645 -0.038 3.432; C -1.063 0.639 4.558; C -2.811 -0.835 3.703; N 0.271 0.022 1.997; C 1.273 -0.475 2.916; C 2.630 -0.320 2.251; C 1.028 -1.927 3.310; H -2.854 0.481 -1.275; H -3.525 -1.024 -0.651; H -4.534 0.434 -0.714; H -3.759 -0.013 1.582; H -2.443 2.438 0.347; H -4.107 2.335 0.946; H -2.749 2.213 2.074; H -0.368 1.400 4.210; H -0.536 -0.040 5.241; H -1.855 1.137 5.124; H -2.638 -1.446 4.596; H -3.706 -0.227 3.879; H -2.999 -1.507 2.868; H 1.298 0.123 3.836; H 2.672 -0.923 1.340; H 2.802 0.719 1.968; H 3.433 -0.643 2.916; H 1.034 -2.562 2.421; H 1.804 -2.283 3.992; H 0.061 -2.049 3.802"}}, {"species": "Co(guan)", "name": "(N,N'-diisopropyl-2-dimethylamidoguanidinato)cobalt", "formula": "C9H20CoN3", "spin": "triplet", "⟨S²⟩_in_ωB97M-V": 2.144, "spins_tried": ["singlet", "triplet", "quintet"], "electronic_energies_of_other_low_spins_over_this_one_kJ_per_mol": {"quintet": {"ωB97M-V": 21.2, "PBE0-D3(BJ)": 0.0, "r²SCAN-D4": 8.8, "ωB97M(2)": 28.2}, "broken-symmetry singlet (a mixture of spins, with ⟨S²⟩ = 0.93 in ωB97M-V)": {"ωB97M-V": 62.1, "PBE0-D3(BJ)": 60.2, "r²SCAN-D4": 56.8, "ωB97M(2)": 48.2}}, "starts_relaxed": {"by the learned potential": 74, "by DFT, until clearly higher": 5}, "in_PBE0-D3(BJ)": {"bonds_to_the_centre": [{"ligand": "guan", "count": 1, "binds": "by 2 of its 2 possible donor atoms", "distances_Å": {"Co–N": [1.964, 1.993]}, "sum_of_those_bonds'_orders": 0.81, "ligand's_intrinsic_charge_e": -0.56}], "angles_degrees": {"N–Co–N": [68]}, "centre's_charge_e": {"intrinsic": 0.56, "Bader": 0.58}, "centre's_intrinsic_spin_population": 1.9, "dipole_moment_D": 1.22, "highest_filled_level_eV": -4.18, "orbital_gap_eV": 2.68, "zero_point_energy_kJ_per_mol": 758.7, "entropy_at_298_K_J_per_mol_K": 548, "strongest_harmonic_infrared_bands_[cm⁻¹,km/mol]": [[1482, 282], [1490, 136], [1508, 402], [1573, 342], [3118, 154]], "atoms_Å": "Co 0.000 0.000 0.000; C 3.020 -0.774 2.282; C 2.275 -1.730 1.358; C 1.195 -2.478 2.119; N 1.646 -1.042 0.247; C 2.291 -0.204 -0.574; N 3.621 -0.324 -0.909; C 4.475 0.830 -1.002; C 4.283 -1.598 -0.947; N 1.512 0.762 -1.052; C 1.718 1.387 -2.339; C 0.715 0.844 -3.348; C 1.593 2.897 -2.214; H 3.460 -1.309 3.127; H 3.821 -0.254 1.754; H 2.329 -0.021 2.670; H 2.990 -2.482 1.000; H 1.620 -3.050 2.946; H 0.663 -3.163 1.456; H 0.468 -1.769 2.528; H 5.282 0.763 -0.261; H 3.901 1.730 -0.797; H 4.936 0.923 -1.992; H 4.959 -1.625 -1.807; H 3.548 -2.391 -1.070; H 4.878 -1.800 -0.046; H 2.720 1.149 -2.715; H 0.819 -0.237 -3.452; H -0.304 1.052 -3.011; H 0.851 1.304 -4.330; H 0.603 3.156 -1.829; H 1.723 3.388 -3.181; H 2.332 3.299 -1.519"}}, {"species": "guan", "name": "the neutral radical of the N,N'-diisopropyl-2-dimethylamidoguanidinato ligand", "formula": "C9H20N3", "smiles": "CC(C)[N]C(=NC(C)C)N(C)C", "spin": "doublet", "⟨S²⟩_in_ωB97M-V": 0.786}], "notes_on_the_results": {"doubts": ["The methods disagree on the spin of Co(guan)2: the doublet is lower in ωB97M(2). Every value is for the quartet."]}, "run_times": ["search over shapes, conformers and spins, with the learned potential OrbMol-v2, 3 runs (32 to 65 atoms): 194 to 3,882 s each on 4 vCPUs (AMD EPYC, Intel Xeon).", "PBE0-D3(BJ) relaxations and vibrations, in the DFT code (65 atoms): 8,366 s on 32 vCPUs (AMD EPYC).", "single points in four functionals, with PBE0's charges and bond orders, in the DFT code, 2 runs (65 atoms): 1,749 to 2,377 s each on 32 vCPUs (AMD EPYC).", "PBE0-D3(BJ) relaxations and vibrations, in the DFT code, 2 runs (32 to 33 atoms): 231 to 3,741 s each on 16 vCPUs (AMD EPYC).", "single points in four functionals, with PBE0's charges and bond orders, in the DFT code, 4 runs (32 to 33 atoms): 90 to 2,512 s each on 16 vCPUs (AMD EPYC, Intel Xeon).", "PBE0-D3(BJ) single points of the two unrelaxed fragments, in the DFT code (33 atoms): 61 s on 16 vCPUs (AMD EPYC)."]}